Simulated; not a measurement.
{"formula": "BaSb2", "space_group": "P2_1/m", "property": "Seebeck coefficient against doping and temperature", "of": {"carriers": "electrons"}, "method": {"name": "Boltzmann equation at a constant relaxation time, on r²SCAN's bands with spin–orbit coupling and without rVV10", "program": "The DFT code and BoltzTraP2 26.3.1", "known_error": "In our tests on six undoped semimetals at 300 K, it had the wrong sign in four, and missed the measured coefficients by 9 to 177 μV/K. In later tests with the DFT code on ScAs and WSi₂, whose bands overlap by over 1 eV, it had the right signs, and missed their small coefficients by up to 7 μV/K. Our only test on a doped crystal whose bands overlap by over 0.1 eV in r²SCAN was Cu₃SbSe₄, which is really a semiconductor, and there it missed measured coefficients by up to 340 μV/K. Our checks add no k-points between the lines that a note describes, so a value can occasionally be off by several times what they show, above all where many bands cross near an edge, as in a supercell."}, "notes": ["Each mass is that of one parabolic band with as many electrons and the same conductivity or Seebeck coefficient. Those are of the electrons alone, and count the undoped crystal's own among them.", "The values without an axis are for grains of all orientations side by side. In so low a symmetry the axes are the conductivity's principal ones, which are found anew at each doping and temperature.", "While one sign of carrier conducts, the coefficient depends on how the relaxation time changes with energy, and not on its length. The second set of values has scattering in proportion to the density of states, which in doped crystals missed measurements by more, nearly always falling short, and sometimes had the wrong sign. Among undoped semimetals it had the measured sign in CoSi, NbP, NbAs, TaAs and ScAs, but on r²SCAN's bands not in Fe₂VAl.", "Doping only moves the Fermi level in the static crystal's bands, which is crude at 10²¹ per cm³. Phonon drag and polarons are left out, and whether the crystal can be so doped or so heated isn't calculated."], "caution": "Some of these results are doubtful; see the notes after them.", "values": {"net_doping_per_cm3": [1e+18, 1e+19, 1e+20, 1e+21], "seebeck_coefficient_microvolt_per_K": {"300 K": [-26, -30, -53, -46], "600 K": [-28, -32, -66, -81], "900 K": [-31, -34, -62, -103]}, "seebeck_coefficient_with_scattering_by_density_of_states_microvolt_per_K": {"300 K": [18, 15, -14, -4], "600 K": [25, 23, 9, -12], "900 K": [25, 24, 18, -14]}, "seebeck_coefficient_by_axis_microvolt_per_K": {"best conducting": {"300 K": [-63, -67, -86, -43], "600 K": [-69, -74, -104, -77], "900 K": [-65, -69, -95, -100]}, "second": {"300 K": [58, 56, -27, -37], "600 K": [68, 66, 41, -73], "900 K": [50, 48, 31, -122]}, "third": {"300 K": [-84, -77, 26, -75], "600 K": [-88, -89, -79, -111], "900 K": [-61, -64, -82, -95]}}, "conductivity_over_relaxation_time_1e18_per_ohm_m_s": {"300 K": [10, 10, 13, 54], "600 K": [14, 14, 16, 51], "900 K": [19, 20, 21, 49]}, "conductivity_over_relaxation_time_by_axis_1e18_per_ohm_m_s": {"best conducting": {"300 K": [15, 16, 23, 120], "600 K": [23, 24, 29, 110], "900 K": [34, 34, 38, 100]}, "second": {"300 K": [10, 10, 9.2, 24], "600 K": [13, 13, 11, 22], "900 K": [17, 17, 16, 23]}, "third": {"300 K": [5.3, 5.6, 6.4, 18], "600 K": [5.6, 5.7, 7.1, 19], "900 K": [7.2, 7.3, 8.1, 19]}}, "undoped_seebeck_coefficient_microvolt_per_K": {"300 K": -26, "600 K": -28, "900 K": -31}, "undoped_seebeck_coefficient_with_scattering_by_density_of_states_microvolt_per_K": {"300 K": 18, "600 K": 25, "900 K": 25}, "undoped_seebeck_coefficient_by_axis_microvolt_per_K": {"best conducting": {"300 K": -63, "600 K": -68, "900 K": -65}, "second": {"300 K": 58, "600 K": 68, "900 K": 50}, "third": {"300 K": -85, "600 K": -88, "900 K": -61}}, "undoped_conductivity_over_relaxation_time_1e18_per_ohm_m_s": {"300 K": 10, "600 K": 14, "900 K": 19}, "undoped_conductivity_over_relaxation_time_by_axis_1e18_per_ohm_m_s": {"best conducting": {"300 K": 15, "600 K": 23, "900 K": 34}, "second": {"300 K": 10, "600 K": 14, "900 K": 17}, "third": {"300 K": 5.3, "600 K": 5.5, "900 K": 7.2}}, "undoped_carriers_of_each_sign_per_cm3": {"300 K": 5.6e+19, "600 K": 9.5e+19, "900 K": 1.6e+20}, "fermi_level_above_the_conduction_band_bottom_eV": {"300 K": [0.06, 0.06, 0.1, 0.29], "600 K": [0.05, 0.05, 0.08, 0.27], "900 K": [0.03, 0.03, 0.06, 0.25]}, "conductivity_mass_in_electron_masses": {"300 K": [0.27, 0.27, 0.31, 0.53], "600 K": [0.36, 0.36, 0.39, 0.55], "900 K": [0.45, 0.45, 0.46, 0.6]}, "seebeck_mass_in_electron_masses": {"300 K": [0.77, 0.78, 0.83, 1.5], "600 K": [0.94, 0.94, 0.99, 1.4], "900 K": [1.1, 1.1, 1.2, 1.4]}, "highest_power_factor_over_relaxation_time_1e10_W_per_m_K2_s": {"300 K": 11, "600 K": 34, "900 K": 52}, "doping_at_that_power_factor_per_cm3": {"300 K": 1e+21, "600 K": 1e+21, "900 K": 1e+21}, "seebeck_coefficient_at_that_power_factor_microvolt_per_K": {"300 K": -46, "600 K": -81, "900 K": -103}, "overlap_of_these_bands_eV": 0.11}, "structure": {"cell": {"a": 11.649, "b": 4.386, "c": 12.634, "beta": 100.28}, "sites": [["Ba", "2e", 0.0537, 0.25, 0.2675], ["Ba", "2e", 0.3838, 0.25, 0.5978], ["Ba", "2e", 0.7178, 0.25, 0.9358], ["Sb", "2e", 0.0532, 0.25, 0.9497], ["Sb", "2e", 0.071, 0.25, 0.5501], ["Sb", "2e", 0.4033, 0.25, 0.8796], ["Sb", "2e", 0.3911, 0.25, 0.2799], ["Sb", "2e", 0.7165, 0.25, 0.6207], ["Sb", "2e", 0.7398, 0.25, 0.219]], "relaxed_in": "r²SCAN+rVV10", "starting_structure": "a measured one from the Crystallography Open Database"}, "ground_state": {"method": "r²SCAN+rVV10", "program": "dft", "energy_above_hull_meV_per_atom": 0, "magnetic_order": "none"}, "notes_on_the_results": {"notes": ["The undoped crystal's own electrons and holes change the coefficient by 10 μV/K or more up to 10²⁰ per cm³ at 300 K, up to 10²⁰ at 600 K and up to 10²¹ at 900 K, and the second set's often at heavier doping and lower temperature too. Those values hang on the overlap, and on giving electrons and holes the same relaxation time. r²SCAN can close a real gap.", "The bands have an overlap of 0.11 eV, against an overlap of 0.14 eV without spin–orbit coupling. A narrow gap or an overlap can change much with the method, and these results with it.", "The sums count the calculated bands' states within 1.2 eV of the band edges, with BoltzTraP2's limit on the Fermi function's argument (fd._FD_XMAX) set to 60. For the second set, our script finds the mean squared velocity at each energy in bins of 0.005 meV, on up to eight randomly shifted k-meshes.", "BoltzTraP2 interpolated the bands from 2,307 k-points that symmetry leaves distinct, and misses further points near the edges by about 1 meV. The crystal's lattice planes lie up to 12.4 Å apart, so each k-point near a band edge was put on a line of 16 across the zone, at right angles to those planes. As a check, the sums were repeated with lines of half as many, and with a Fourier series that is smoother from one line to the next, and on a coarser mesh of the interpolated bands, each time with other random shifts. That changes the given tables of Seebeck coefficients and conductivities by 4% or less, with a coefficient's size taken as at least 86 μV/K and at most 500.", "If the real crystal has a gap, even HSE06 may leave it too narrow or closed, since the structure was relaxed without one, which can move the bonds that set it.", "The undoped values hang on the overlap, and the coefficient above all on the assumption that electrons and holes have the same relaxation time. At 300, 600 and 900 K the two sets disagree even in its sign, so the bands alone don't settle it.", "The highest power factor is sought among the dopings of 10¹⁷ to 10²¹ per cm³ that give the coefficient the carriers' own sign, and leave the Fermi level within 0.5 eV of the overlap. At 300, 600 and 900 K it is still rising at one of those limits. At 300 and 600 K its coefficient is under 100 μV/K in size, so the carriers' own conduction of heat would leave a poor thermoelectric.", "The remaining notes are on the crystal's structure and ground state.", "Learned potentials relaxed some other structures of this formula and put them higher, and DFT didn't calculate them, so one may still be lower.", "The ground state's bands, in r²SCAN+rVV10, touch or overlap only slightly, and that functional can close a real gap."]}, "run_times": {"this_property": ["r²SCAN single point (18 atoms, 18 k-points): 17 s on 4 vCPUs (Intel Xeon).", "r²SCAN single point (18 atoms, 140 k-points): 25 s on 16 vCPUs (Intel Xeon).", "r²SCAN single point with band energies, 3 runs (18 atoms, 84 k-points): from 19 s (bands at 11 k-points) to 56 s (bands at 135 k-points) on 16 vCPUs (Intel Xeon), summing to 1.8 min.", "r²SCAN+SOC single point with band energies, 6 runs (18 atoms, 90 k-points): from 94 s (bands at 25 k-points) to 5.0 min (bands at 133 k-points) on 16 vCPUs, summing to 23 min.", "r²SCAN+SOC single point with band energies, 11 runs (18 atoms, 90 k-points): from 2.7 min to 8.1 min (both of those: bands at 151 k-points) on 16 vCPUs (Intel Xeon), summing to 54 min.", "BoltzTraP2, band interpolation and Boltzmann transport, 4 runs (18 atoms, 17 bands): from 42 s (1,619 irreducible k-points) to 80 s (2,307 irreducible k-points) on 4 vCPUs, summing to 4.4 min.", "Together these used 21 vCPU-hours."]}}